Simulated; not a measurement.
{"formula": "Tm5In3", "space_group": "P6_3/mcm", "property": "plasma frequency and Fermi velocity", "method": {"name": "r²SCAN", "program": "Our DFT code and BoltzTraP2 26.3.1", "known_error": "In our tests on 28 metals, its plasma frequencies missed the measured ones by 13% in the median and were mostly too high, most of all in the magnets Fe and FeSn, at 1.7 and 2.6 times the measured."}, "notes": ["BoltzTraP2 interpolated the bands from 297 irreducible k-points. The sums over the Fermi surface are at 300 K, without spin–orbit coupling. The plasma frequency is Drude's, unscreened. All electrons are taken to have one mean free path λ, which isn't calculated. Correlations that make electrons heavier are left out.", "The remaining notes are on the crystal's structure and ground state.", "A real form can lie above another if it is made at high pressure or temperature. DFT can also misrank two forms, as r²SCAN puts rutile above anatase, and hcp Co above bcc.", "Tm is calculated as trivalent, with its 4f electrons held in the core, so their moment and levels are left out. Its PAW file is pslibrary's, regenerated with an added f projector that was set by agreement with VASP."], "structure": {"cell": {"a": 8.89, "c": 6.449}, "sites": [["Tm", "4d", "1/3", "2/3", 0], ["Tm", "6g", 0.2374, 0, 0.25], ["In", "6g", 0.5987, 0, 0.25]], "relaxed_in": "r²SCAN", "starting_structure": "a calculated one from the Materials Project"}, "values": {"plasma_frequency_eV": 1.87, "rms_fermi_velocity_1e5_m_per_s": 1.76, "resistivity_times_mean_free_path_1e-16_ohm_m2": 28.8, "lowest_plasma_frequency_eV": 1.82, "highest_plasma_frequency_eV": 1.97, "resistivity_times_mean_free_path_along_best_axis_1e-16_ohm_m2": 25.1, "resistivity_times_mean_free_path_along_worst_axis_1e-16_ohm_m2": 31.1}, "ground_state": {"method": "r²SCAN", "program": "our DFT code", "energy_above_hull_meV_per_atom": 14, "magnetic_order_without_4f_moments": "none"}, "notes_on_the_results": {"notes": ["The plasma frequency is 1.82 eV in the ab plane and 1.97 along c, with a root mean square of 1.87. On their own k-mesh, these sums have 1.19 states per eV and atom at the Fermi level.", "The resistivity times λ is 31.1 × 10⁻¹⁶ Ω m² in the ab plane and 25.1 along c, with a harmonic mean of 28.8.", "The remaining notes are on the crystal's structure and ground state.", "Another structure of this formula, one built by analogy with a form of Ho₅In₃, in space group I4/mcm, lies 12 meV per atom below the crystal."]}, "run_times": {"this_property": ["Our DFT code, r²SCAN single point with band energies, 7 runs (16 atoms, 150 k-points): from 10 s (bands at 24 k-points) to 50 s (bands at 320 k-points) on 16 vCPUs (AMD EPYC), summing to 4.0 min.", "BoltzTraP2, band interpolation and Boltzmann transport, 4 runs (16 atoms, 13 bands): from 3 s (24 irreducible k-points) to 4 s (60 irreducible k-points) on 4 vCPUs (AMD EPYC), summing to 13 s.", "Together these used 64 vCPU-minutes."]}}